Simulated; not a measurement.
{"formula": "Sc8Ni3", "space_group": "C2/m", "property": "magnetic moments under pressure", "method": {"name": "r²SCAN, from cells of slightly less and more volume with the shape and atoms relaxed, at 0 K", "program": "dft", "known_error": "In our tests of r²SCAN on three strongly magnetic metals, the net moment's fall with pressure was within 12% of the measured one in two of them, but three times too small in YFe₂, and in 29 crystals whose d ln m/d ln V was 1 or more, another meta-GGA found no magnetic order in half, and typically differed by a factor of two in the rest."}, "caution": "The crystal's structure or ground state is in some doubt; see the notes after the results.", "values": {"log_moment_slope_with_log_volume": 8.71, "hydrostatic_bulk_modulus_GPa": 77.0}, "structure": {"cell": {"a": 15.67, "b": 4.658, "c": 6.208, "beta": 108.94}, "sites": [["Sc", "4i", 0.0963, 0, 0.4504], ["Sc", "4i", 0.1704, 0, 0.9726], ["Sc", "4i", 0.3024, 0, 0.6889], ["Sc", "4i", 0.4674, 0, 0.2105], ["Ni", "2a", 0, 0, 0], ["Ni", "4i", 0.3181, 0, 0.3005]], "relaxed_in": "r²SCAN", "starting_structure": "a guess, made by putting other elements into another crystal's structure, and relaxing or resizing it with learned potentials"}, "ground_state": {"method": "r²SCAN", "program": "dft", "energy_above_hull_meV_per_atom": 12, "magnetic_order": "ferromagnetic", "kind_of_order_is_decided_in_this_method": false}, "notes_on_the_results": {"notes": ["With 2% less and more volume (steps of 0.02 in ln V), and the shape and atoms relaxed, in the same magnetic order, the pressure changes by +1.60 and −1.48 GPa, which is a bulk modulus of 77.0 GPa. Each 1% of volume changes a by 0.35%, b by 0.31% and c by 0.27%, and the angles too.", "The integral of the spin density's size, which is 0.10 μB per atom, changes by −16.43% when squeezed and by +18.40% when stretched, so d ln m/d ln V is 8.71. The net moment changes by −0.071 and +0.076 μB per formula unit.", "The remaining notes are on the crystal's structure and ground state.", "The magnetic order is undecided, since the lowest states are too close to rank with confidence. DFT often gives a metal weak moments that the real one lacks, so this one's may not be real."]}, "run_times": {"this_property": ["r²SCAN relaxation in a fixed cell, 9 runs (11 atoms, 432 k-points, spin-polarised): from 55 s (2 steps) to 2.4 min (4 steps) on 16 vCPUs (AMD EPYC), summing to 13 min."]}}